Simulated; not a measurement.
{"formula": "W3Mo5", "space_group": "Im-3m", "property": "plasma frequency and Fermi velocity", "method": {"name": "r²SCAN", "program": "The DFT code and BoltzTraP2 26.3.1", "known_error": "In our tests on 28 metals, its plasma frequencies missed the measured ones by 13% in the median and were mostly too high, most of all in the magnets Fe and FeSn, at 1.7 and 2.6 times the measured."}, "notes": ["BoltzTraP2 interpolated the bands from 969 irreducible k-points. The sums over the Fermi surface are at 300 K, without spin–orbit coupling. The plasma frequency is Drude's, unscreened. All electrons are taken to have one mean free path λ, which isn't calculated. Correlations that make electrons heavier are left out."], "values": {"plasma_frequency_eV": 7.52, "rms_fermi_velocity_1e5_m_per_s": 8.17, "resistivity_times_mean_free_path_1e-16_ohm_m2": 7.44}, "structure": {"cell": {"a": 6.315}, "sites": [["W", "6b", 0, 0.5, 0.5], ["Mo", "2a", 0, 0, 0], ["Mo", "8c", 0.25, 0.25, 0.25]], "relaxed_in": "r²SCAN", "starting_structure": "a calculated one from the Alexandria database"}, "ground_state": {"method": "r²SCAN", "program": "dft", "energy_above_hull_meV_per_atom": 6, "magnetic_order": "none"}, "notes_on_the_results": {"notes": ["On their own k-mesh, these sums have 0.51 states per eV and atom at the Fermi level."]}, "run_times": {"this_property": ["r²SCAN single point with band energies, 3 runs (8 atoms, 7×7×7 k-mesh): from 8 s (bands at 35 k-points) to 17 s (bands at 165 k-points) on 4 vCPUs (Intel Xeon), summing to 41 s.", "r²SCAN single point with band energies, 6 runs (8 atoms, 7×7×7 k-mesh): from 6 s (bands at 320 k-points) to 15 s (bands at 969 k-points) on 16 vCPUs, summing to 57 s.", "BoltzTraP2, band interpolation and Boltzmann transport, 5 runs (8 atoms, 13 bands): from 15 s (35 irreducible k-points) to 30 s (969 irreducible k-points) on 4 vCPUs (AMD EPYC), summing to 1.7 min.", "Together these used 25 vCPU-minutes."]}}